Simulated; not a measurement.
{"formula": "Dy2CdGe2", "space_group": "P4/mbm", "property": "Seebeck coefficient against doping and temperature", "of": {"carriers": "electrons"}, "method": {"name": "Boltzmann equation at a constant relaxation time, on HSE06's bands without spin–orbit coupling, as our own script fitted them to its levels and r²SCAN's", "program": "Our DFT code and BoltzTraP2 26.3.1", "known_error": "In our tests on five undoped semimetals at 300 K, it had the wrong sign in two, and missed the measured coefficients by 8 to 79 μV/K, while it gave another, Fe₂VAl, a false gap of about 1 eV. In later tests with our DFT code on ScAs and WSi₂, whose bands overlap by over 1 eV, it had the right signs, and missed their small coefficients by up to 7 μV/K. Our only test on a doped crystal whose bands overlap by over 0.1 eV in r²SCAN was Cu₃SbSe₄, which is really a semiconductor, and there it missed measured coefficients by up to 370 μV/K. Those tests were with spin–orbit coupling."}, "notes": ["Each mass is that of one parabolic band with as many electrons and the same conductivity or Seebeck coefficient. Those are of the electrons alone, and count the undoped crystal's own among them.", "The values without an axis are for grains of all orientations side by side.", "While one sign of carrier conducts, the coefficient depends on how the relaxation time changes with energy, and not on its length. The second set of values has scattering in proportion to the density of states, which in doped crystals missed measurements by more, nearly always falling short, and sometimes had the wrong sign. Among undoped semimetals it had the measured sign in CoSi, NbP, NbAs, TaAs and ScAs, but on r²SCAN's bands not in Fe₂VAl.", "Doping only moves the Fermi level in the static crystal's bands, which is crude at 10²¹ per cm³. Phonon drag and polarons are left out, and whether the crystal can be so doped or so heated isn't calculated.", "The remaining notes are on the crystal's structure and ground state.", "Dy is calculated as trivalent, with its 4f electrons held in the core, so their moment and levels are left out. Its PAW file is pslibrary's, regenerated with an added f projector that was set by agreement with VASP."], "caution": "Some of these results are doubtful; see the notes after them.", "values": {"net_doping_per_cm3": [1e+18, 1e+19, 1e+20, 1e+21], "seebeck_coefficient_microvolt_per_K": {"300 K": [0, 0, 0, 1], "600 K": [1, 1, 1, 3], "900 K": [4, 4, 4, 6]}, "seebeck_coefficient_with_scattering_by_density_of_states_microvolt_per_K": {"300 K": [0, 0, 0, -1], "600 K": [-1, -1, -1, -1], "900 K": [0, 0, 0, -1]}, "seebeck_coefficient_by_axis_microvolt_per_K": {"a": {"300 K": [6, 6, 6, 7], "600 K": [13, 13, 13, 14], "900 K": [22, 22, 22, 22]}, "c": {"300 K": [-8, -8, -8, -6], "600 K": [-15, -15, -14, -10], "900 K": [-19, -19, -19, -13]}}, "conductivity_over_relaxation_time_1e18_per_ohm_m_s": {"300 K": [200, 200, 200, 200], "600 K": [200, 200, 200, 200], "900 K": [200, 200, 200, 190]}, "conductivity_over_relaxation_time_by_axis_1e18_per_ohm_m_s": {"a": {"300 K": [170, 170, 170, 160], "600 K": [170, 170, 170, 150], "900 K": [170, 170, 170, 150]}, "c": {"300 K": [260, 260, 260, 280], "600 K": [260, 260, 260, 280], "900 K": [260, 260, 260, 270]}}, "undoped_seebeck_coefficient_microvolt_per_K": {"300 K": 0, "600 K": 1, "900 K": 4}, "undoped_seebeck_coefficient_with_scattering_by_density_of_states_microvolt_per_K": {"300 K": 0, "600 K": -1, "900 K": 0}, "undoped_seebeck_coefficient_by_axis_microvolt_per_K": {"a": {"300 K": 6, "600 K": 13, "900 K": 22}, "c": {"300 K": -8, "600 K": -15, "900 K": -19}}, "undoped_conductivity_over_relaxation_time_1e18_per_ohm_m_s": {"300 K": 200, "600 K": 200, "900 K": 200}, "undoped_conductivity_over_relaxation_time_by_axis_1e18_per_ohm_m_s": {"a": {"300 K": 170, "600 K": 170, "900 K": 170}, "c": {"300 K": 260, "600 K": 260, "900 K": 250}}, "undoped_carriers_of_each_sign_per_cm3": {"300 K": 1.3e+21, "600 K": 1.3e+21, "900 K": 1.4e+21}, "fermi_level_above_the_conduction_band_bottom_eV": {"300 K": [0.4, 0.4, 0.41, 0.49], "600 K": [0.4, 0.4, 0.41, 0.49], "900 K": [0.4, 0.4, 0.41, 0.49]}, "conductivity_mass_in_electron_masses": {"300 K": [0.45, 0.45, 0.45, 0.53], "600 K": [0.46, 0.46, 0.47, 0.55], "900 K": [0.49, 0.49, 0.5, 0.57]}, "seebeck_mass_in_electron_masses": {"300 K": [0.79, 0.79, 0.8, 0.67], "600 K": [0.77, 0.77, 0.76, 0.67], "900 K": [0.76, 0.76, 0.76, 0.7]}, "doping_at_that_power_factor_per_cm3": {"300 K": 9e+18}, "seebeck_coefficient_at_that_power_factor_microvolt_per_K": {"300 K": 0}, "overlap_of_these_bands_eV": 1.45}, "structure": {"cell": {"a": 7.285, "c": 4.167}, "sites": [["Dy", "4g", 0.1789, 0.6789, 0], ["Cd", "2b", 0, 0, 0.5], ["Ge", "4h", 0.3792, 0.8792, 0.5]], "relaxed_in": "r²SCAN", "starting_structure": "a calculated one from the Materials Project"}, "ground_state": {"method": "r²SCAN", "program": "our DFT code", "energy_above_hull_meV_per_atom": 0, "magnetic_order_without_4f_moments": "none"}, "notes_on_the_results": {"notes": ["The bands are r²SCAN's, corrected by a fit to HSE06's own levels at 51 k-points. Near the edges the fit misses a point that is left out of it by about 8 meV, on average.", "The bands have an overlap of 1.45 eV, against an overlap of 1.32 eV in r²SCAN. A narrow gap or an overlap can change much with the method, and these results with it. The 4f electrons of Dy are held in the core. That leaves out their moments, which would scatter the carriers, and their levels, which may lie in the gap and trap them.", "Within 0.3 eV of their bottom, the conduction bands have minima at a point near k = (0.37, 0, 0) (4 valleys) and at a point near k = (0.4, 0.31, 0) (8 valleys, 0.06 eV higher). Here k is in the reciprocal axes of the conventional cell. Valleys with a barrier of under 15 meV between them count as one.", "These bands leave out spin–orbit coupling, which our DFT code can't give with the PAW files that we made to hold 4f in the core. It would change the coefficient wherever it splits or moves a band's edge. In VASP's r²SCAN, the bands have an overlap of 1.30 eV with it, and an overlap of 1.29 eV without.", "BoltzTraP2 interpolated the bands from 697 k-points that symmetry leaves distinct, and misses further points in and around the overlap by about 5 meV.", "If the real crystal has a gap, even HSE06 may leave it too narrow or closed, since the structure was relaxed without one, which can move the bonds that set it.", "The undoped crystal's own electrons and holes change the coefficient by 10 μV/K or more up to 10²¹ per cm³ at 300 K, up to 10²¹ at 600 K and up to 10²¹ at 900 K, and the second set's often at heavier doping and lower temperature too. Those values, of which some even have their sign reversed, hang on the overlap, and on giving electrons and holes the same relaxation time.", "The undoped values hang on the overlap, and the coefficient above all on the assumption that electrons and holes have the same relaxation time. At 600 K the two sets disagree even in its sign, so the bands alone don't settle it.", "The highest power factor is sought among the dopings of 10¹⁷ to 10²¹ per cm³ that give the coefficient the carriers' own sign, and leave the Fermi level within 0.5 eV of the overlap. At 600 and 900 K there is no such doping. At 300 K its coefficient is under 100 μV/K in size, so the carriers' own conduction of heat would leave a poor thermoelectric."]}, "run_times": {"this_property": ["Our DFT code, r²SCAN single point with band energies, 4 runs (10 atoms, 224 k-points): from 21 s (bands at 9 k-points) to 37 s (bands at 52 k-points) on 4 vCPUs (Intel Xeon), summing to 1.8 min.", "Our DFT code, r²SCAN single point with band energies, 6 runs (10 atoms, 224 k-points): from 9 s (bands at 101 k-points) to 21 s (bands at 126 k-points) on 16 vCPUs (Intel Xeon), summing to 97 s.", "Gaussian-process model of a hybrid's correction to the bands, 4 runs: 1 to 2 s each on 4 vCPUs (AMD EPYC), summing to 7 s.", "Our DFT code, HSE06 single point with band energies, 3 runs (10 atoms, 45 k-points, light settings): from 2.9 min (bands at 12 k-points) to 4.5 min (bands at 18 k-points) on 16 vCPUs (Intel Xeon), summing to 11 min.", "BoltzTraP2, band interpolation and Boltzmann transport (10 atoms, 13 bands, 697 irreducible k-points): 25 s on 4 vCPUs (AMD EPYC).", "BoltzTraP2, band interpolation and search for valleys (10 atoms, 13 bands, 697 irreducible k-points): 16 s on 4 vCPUs (AMD EPYC).", "Together these used 3.6 vCPU-hours."]}}